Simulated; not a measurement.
{"formula": "Nb4InC2S", "space_group": "P-6m2", "property": "relaxed structure and formation energy", "method": {"name": "r²SCAN", "program": "dft", "known_error": "On alloys and other crystals with few anions or none in our tests, it missed measured formation enthalpies by 0.05 eV per atom and volumes by 1.5% on average. Its competing phases and elements may have used any of our builds. Put on one zero, their energies agreed within 0.13 meV per atom in nine of ten, but about one magnetic run in fifty ended in another state."}, "notes": ["A learned potential took the relaxation's first steps, and DFT finished it. No distortion of lower symmetry was looked for, except any that an order of spins or orbitals brings, so the crystal may be unstable against one.", "The hull is built from a list of measured and predicted phases of these elements, in the same method. Most of those were relaxed by a learned potential and then loosely by DFT, which in a few left the potential's cell as it was.", "In our tests the cohesive energies of 22 transition metals missed by 0.4 eV per atom on average, and a compound carries its elements' errors in proportion.", "The states at the Fermi level are averaged over about 0.1 eV.", "A label such as Nb1 counts that element's sites, in the structure's order.", "Our list of phases has no other structure of this formula, so none was compared."], "values": {"formation_energy_eV_per_atom": -0.738, "energy_above_hull_meV_per_atom": 3, "cohesive_energy_eV_per_atom": 6.53, "band_gap_eV": 0.0, "states_at_fermi_level_per_eV_per_atom": 0.35, "unenhanced_sommerfeld_coefficient_mJ_per_K2_per_mol_of_atoms": 0.82, "density_g_per_cm3": 7.6, "volume_Å3_per_atom": 14.81, "magnetic_order": "none", "dimensions_of_bonding": 3, "is_polar": false, "nearest_neighbours_Å": {"Nb–C": 2.18, "Nb–S": 2.59, "Nb–In": 3.05}, "neighbours": {"Nb1": "3 C at 2.22 Å, 3 S at 2.59 Å and 10 Nb (3 at 2.96, 6 at 3.25 and 1 at 3.57 Å) [NbC₃S₃ octahedron, angles 78 to 94°]", "Nb2": "3 C at 2.18 Å, 9 Nb (3 at 2.96 and 6 at 3.25 Å) and 3 In at 3.05 Å", "In": "6 Nb at 3.05 Å and 6 In at 3.25 Å [anticuboctahedron]", "C": "6 Nb (3 at 2.18 and 3 at 2.22 Å)", "S": "6 Nb at 2.59 Å"}, "lowest_mixture_of_other_formulas": [{"formula": "Nb2InC", "space_group": "P6_3/mmc", "share_of_atoms": 0.5, "formation_energy_eV_per_atom": -0.525, "structure_is_from": "the Materials Project"}, {"formula": "Nb6C5", "space_group": "C2/m", "share_of_atoms": 0.258, "formation_energy_eV_per_atom": -0.699, "structure_is_from": "the Materials Project"}, {"formula": "Nb3S4", "space_group": "P6_3/m", "share_of_atoms": 0.219, "formation_energy_eV_per_atom": -1.303, "structure_is_from": "the Materials Project"}, {"formula": "Nb2C", "space_group": "Pnma", "share_of_atoms": 0.023, "formation_energy_eV_per_atom": -0.591, "structure_is_from": "the Materials Project"}], "energy_above_that_mixture_meV_per_atom": 3}, "structure": {"cell": {"a": 3.248, "c": 12.966}, "sites": [["Nb", "2g", 0, 0, 0.3624], ["Nb", "2h", "1/3", "2/3", 0.1855], ["In", "1a", 0, 0, 0], ["C", "2i", "2/3", "1/3", 0.2709], ["S", "1d", "1/3", "2/3", 0.5]], "relaxed_in": "r²SCAN", "before_relaxation": {"source": "a calculated one from the Open Quantum Materials Database", "space_group": "P-6m2", "cell": {"a": 3.254, "c": 13.086}, "sites": [["Nb", "2g", 0, 0, 0.362], ["Nb", "2h", "1/3", "2/3", 0.1844], ["In", "1a", 0, 0, 0], ["C", "2i", "2/3", "1/3", 0.27], ["S", "1d", "1/3", "2/3", 0.5]]}}, "notes_on_the_results": {"notes": ["Through its 3 C and 3 S, Nb1 shares a face with 1 Nb, edges with 9 Nb, and corners with 9 Nb (Nb–C/S–Nb 138 to 178°). Through its 3 C, Nb2 shares edges with 3 Nb, and corners with 9 Nb (Nb–C–Nb 96 to 178°). That count leaves out In.", "The formation energy is relative to bcc Nb, tetragonal In, graphite and orthorhombic S₈.", "No lower state came from starting with parallel spins."]}, "run_times": {"relaxation_and_ground_state": ["The learned potential PET-MAD, first guess at the structure, which DFT may not use (8 atoms): 15 s on 4 vCPUs (AMD EPYC).", "r²SCAN single point, 5 runs (8 atoms): from 7 s (363 k-points, light settings) to 15 s (900 k-points) on 4 vCPUs (AMD EPYC), summing to 53 s.", "r²SCAN relaxation (8 atoms, 432 k-points, 6 steps): 17 s on 4 vCPUs (AMD EPYC).", "r²SCAN relaxation (8 atoms, 900 k-points, 4 steps): 10 s on 16 vCPUs (AMD EPYC).", "r²SCAN single point with band energies (8 atoms, 432 k-points, bands at 150 k-points): 22 s on 4 vCPUs (AMD EPYC).", "Together these used 9.8 vCPU-minutes."]}}